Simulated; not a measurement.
{"formula": "YFe8Al4", "space_group": "I4/mmm", "property": "magnetic moments under pressure", "method": {"name": "r²SCAN, from cells of slightly less and more volume with the shape and atoms relaxed, at 0 K", "program": "dft", "known_error": "In our tests of r²SCAN on three strongly magnetic metals, the net moment's fall with pressure was within 12% of the measured one in two of them, but three times too small in YFe₂, and in 29 crystals whose d ln m/d ln V was 1 or more, another meta-GGA found no magnetic order in half, and typically differed by a factor of two in the rest."}, "notes": ["The remaining notes are on the crystal's structure and ground state.", "r²SCAN puts the magnetic metals Cr, Fe and Co too low in energy beside many of their compounds, so one that has been made can seem unstable, most of all where that element is among its competing phases.", "r²SCAN can give a metal moments that are too large, or that the real one lacks, and can choose the wrong order."], "values": {"log_moment_slope_with_log_volume": 0.92, "hydrostatic_bulk_modulus_GPa": 121}, "structure": {"cell": {"a": 8.56, "c": 4.972}, "sites": [["Y", "2a", 0, 0, 0], ["Fe", "8f", 0.25, 0.25, 0.25], ["Fe", "8j", 0.2773, 0.5, 0], ["Al", "8i", 0.3471, 0, 0]], "relaxed_in": "r²SCAN", "starting_structure": "a calculated one from the Materials Project"}, "ground_state": {"method": "r²SCAN", "program": "dft", "energy_above_hull_meV_per_atom": 80, "magnetic_order": "ferromagnetic"}, "notes_on_the_results": {"notes": ["With 2% less and more volume (steps of 0.02 in ln V), and the shape and atoms relaxed, in the same magnetic order, the pressure changes by +2.52 and −2.31 GPa, which is a bulk modulus of 121 GPa. Each 1% of volume changes a by 0.34% and c by 0.31%.", "The integral of the spin density's size, which is 1.81 μB per atom, changes by −1.88% when squeezed and by +1.80% when stretched, so d ln m/d ln V is 0.92. The net moment changes by −0.354 and +0.338 μB per formula unit."]}, "run_times": {"this_property": ["r²SCAN relaxation in a fixed cell, 5 runs (13 atoms, 500 k-points, spin-polarised): from 18 s (3 steps) to 37 s (1 step) on 16 vCPUs, summing to 2.3 min."]}}